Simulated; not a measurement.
{"material": "amorphous SiO₂/largely crystalline HfO₂ with an oxide layer of In, at 10.9×10¹⁴ cations/cm²", "family": "thinner and thicker dipole layers between amorphous silica and largely crystalline hafnia", "design": {"dopant": "In", "codopant": null, "share": 50, "cations": 12}, "added_cations_1e14_per_cm2": {"In": 10.88}, "method": "Learned potentials made this structure. NEP89 quenched the two films, and PET-MAD relaxed them, and then, with every mass set to 25 u, melted the middle of the stack at 5000 K, held it at 3200 K for 4.5 ps, cooled it to 1400 K in 9 ps and then to 100 K, and relaxed it. r²SCAN at 500 eV (PAW, Γ point, dipole correction) then relaxed it for up to 12 steps, towards 0.12 eV/Å. Atoms tagged 0 stayed where the potentials put them, and those tagged 2 moved as one body. The undoped stacks' and crystalline oxides' values were calculated beforehand in the DFT code, with the same PAW files. A threshold shift is the vacuum step of a blank, which is the same stack with a layer of HfO₂, less this stack's. The blank's layer has as many cations as this one. What HSE06 adds to the blank is taken from a blank with eight. No cell was tested for whether bonds still join the silica to the hafnia.", "check_against_measurements": "At this dose the method failed its check. With La, Al and Y, mean shifts from the blank were 0.37 V off, where predicting no shift gives 0.29, though the three came out in the measured order. From the stack with no layer, which wasn't the check's zero, they were 0.20 V off. The measured values were interpolated or scaled from other doses, and the other elements and quantities are unchecked at this one. No measured shift was compared for In.", "limits": "There is no silicon channel, gate metal or fixed charge, and the layer was put at the interface by hand. The potentials have no explicit long-range electrostatics. PET-MAD's energies favour large dipoles more than r²SCAN's do, so it probably exaggerates differences between layers. The slab's free faces can set its gap. The melt's height is fixed by an assumed volume for each oxide, which the added thickness mostly repeats.", "note": "This is one small glass. Its step scatters from glass to glass by 0.6 to 1.2 V, depending on the layer, so only the mean of many is a prediction. A state's shares are as the DFT code divides it among the atoms, and another division would give other shares.", "zero_of_the_shifts": "The blank only adds HfO₂ to HfO₂, which should shift nothing, yet its vacuum step lies 0.41 ± 0.05 V from that of the stack with no layer, for an unknown cause. So the zero of these shifts is unsure by about that much, and those from the blank were mostly more negative than the measured ones. This layer's mean shift is negative from the blank and positive from the stack with no layer, so the calculation doesn't show which way it moves a threshold.", "threshold_shift_of_all_cells_V": {"mean": -0.212, "standard_error": 0.07, "cells": 126, "mean_from_the_stack_with_no_layer": 0.197}, "r2SCAN": {"vacuum_step_hafnia_less_silica_eV": -1.643, "slab_gap_eV": 2.787, "highest_filled_state_shares": {"O": 0.96, "Si": 0.02, "Hf": 0.0, "In": 0.02}, "lowest_empty_state_shares": {"O": 0.57, "Si": 0.03, "Hf": 0.03, "In": 0.36}, "threshold_shift_V": 0.631, "largest_force_left_eV_per_angstrom": 0.63, "dopants": {"In": {"effective_coordination_number": 4.82, "oxygen_bond_angstrom": 2.123, "share_of_its_oxygens_on_Si": 0.51, "share_of_its_oxygens_on_Hf": 0.49}}, "Si_O_Si_bridges": 37, "oxygens_on_one_Si": 22, "O_O_bonds": 0}, "structure_from_the_learned_potentials": {"cell_angstrom": [10.5, 10.5, 30.0], "elements": "O O Si O O O O O O Si Si O Si Si Si O O O Si O O O Si O O O Si Si O O Si O O O Si O Si O O Si O O O O O Si O Si O Si Si O O Si Si Si O O O O O Si O O O O Si Si O O O O Hf O O Hf Hf O O Hf O O O Hf O O O O O O O O O Hf O O O Hf Hf O O Hf O Hf O O Hf O Hf O Hf O O O Hf O Hf Hf O O O O O Hf Hf O Hf Hf Hf Hf O O O O O O Hf O O O O Hf O O In O In In O In O O In O In In O In In In O O O In In O O O O O O O O O", "tags": "011110111000001011111011111000010110111000100010011000110110111011010101211221211111222112112222112221111222212121111222221121121111112211222222111111111111111111111111111111", "positions_angstrom": [[4.499, 5.243, 7.984], [2.188, 2.705, 9.35], [3.443, 7.478, 17.548], [7.525, 0.8, 15.116], [6.199, 5.464, 12.513], [5.368, 9.921, 7.814], [0.236, 3.427, 14.037], [9.06, 10.49, 10.385], [1.754, 1.384, 13.94], [0.792, 3.009, 8.634], [7.914, 2.068, 6.36], [8.447, 5.785, 8.493], [2.76, 0.124, 5.62], [0.438, 2.083, 5.85], [8.712, 6.365, 10.01], [2.792, 8.955, 5.206], [0.639, 6.663, 15.348], [8.008, 7.876, 10.27], [0.897, 2.379, 12.983], [10.223, 6.653, 10.629], [9.589, 8.652, 12.209], [0.823, 3.657, 5.465], [6.338, 5.058, 14.076], [6.085, 0.982, 9.784], [1.18, 0.34, 10.398], [6.793, 3.029, 11.84], [2.898, 2.878, 10.757], [3.788, 9.513, 8.007], [1.086, 4.467, 7.916], [6.609, 2.054, 5.355], [2.963, 7.455, 6.037], [8.311, 5.122, 10.979], [4.731, 3.863, 5.73], [5.214, 0.957, 13.674], [4.578, 5.308, 9.648], [4.02, 1.155, 5.201], [1.758, 7.28, 14.36], [5.048, 4.084, 14.483], [3.166, 6.45, 14.256], [8.201, 5.135, 7.036], [9.337, 1.757, 5.607], [6.716, 5.608, 6.467], [10.228, 1.616, 12.148], [8.079, 3.522, 7.064], [2.84, 0.066, 7.239], [6.01, 0.874, 8.23], [6.127, 4.959, 9.916], [5.057, 2.26, 5.888], [9.622, 5.495, 6.266], [10.239, 1.091, 10.611], [6.848, 4.527, 11.301], [3.342, 8.028, 7.514], [1.396, 0.926, 5.16], [5.08, 5.308, 6.455], [2.706, 10.446, 10.756], [10.226, 7.134, 12.216], [7.493, 1.018, 7.551], [3.438, 9.662, 9.575], [4.873, 7.763, 16.934], [1.676, 6.366, 6.054], [3.914, 4.076, 10.528], [3.632, 1.883, 17.067], [10.144, 2.455, 9.676], [4.261, 6.503, 5.656], [4.098, 6.662, 10.418], [7.187, 9.818, 12.109], [0.707, 5.04, 6.403], [8.432, 9.198, 11.2], [0.707, 1.94, 7.432], [9.334, 6.253, 13.2], [5.08, 1.998, 7.5], [4.741, 8.754, 13.691], [9.179, 4.679, 23.302], [2.594, 6.164, 17.088], [9.13, 2.23, 20.978], [3.927, 2.092, 24.407], [7.427, 2.093, 24.409], [5.545, 2.204, 20.312], [5.676, 6.042, 24.782], [2.164, 8.886, 19.704], [9.238, 4.926, 21.173], [5.215, 2.245, 16.93], [3.254, 1.866, 18.649], [9.284, 8.938, 19.377], [0.423, 8.816, 23.026], [9.18, 3.237, 24.831], [3.927, 8.815, 23.022], [7.587, 5.077, 19.182], [5.845, 10.296, 21.136], [3.931, 6.093, 22.823], [2.144, 7.447, 21.088], [1.922, 8.863, 14.79], [7.421, 8.814, 23.024], [9.172, 9.928, 23.309], [7.425, 6.095, 22.823], [9.173, 0.793, 24.781], [2.093, 4.954, 21.15], [0.438, 6.295, 20.75], [5.675, 9.932, 23.312], [7.432, 3.565, 23.015], [2.176, 3.235, 24.825], [0.439, 1.116, 20.722], [3.049, 0.617, 16.211], [5.901, 3.895, 19.03], [9.143, 7.467, 20.806], [0.428, 6.096, 22.822], [5.68, 4.681, 23.3], [5.676, 0.796, 24.788], [0.424, 7.338, 24.412], [2.79, 3.236, 16.492], [3.926, 7.339, 24.412], [2.875, 9.509, 12.053], [9.171, 8.483, 24.836], [5.619, 7.366, 20.904], [9.212, 3.663, 19.542], [9.802, 8.89, 17.289], [7.385, 6.374, 20.71], [0.426, 2.092, 24.405], [2.175, 6.04, 24.778], [3.93, 3.564, 23.013], [2.175, 0.793, 24.778], [0.423, 0.844, 22.822], [0.333, 2.478, 19.117], [7.423, 1.118, 20.533], [7.422, 7.339, 24.413], [0.336, 5.068, 19.051], [0.141, 6.286, 17.3], [2.175, 9.927, 23.306], [6.822, 6.922, 16.825], [3.922, 6.075, 20.732], [3.939, 9.955, 19.393], [9.124, 10.19, 21.077], [2.153, 10.214, 21.233], [0.524, 10.14, 19.304], [3.933, 0.844, 22.824], [2.175, 8.482, 24.834], [3.908, 1.058, 20.645], [2.215, 2.166, 20.983], [7.423, 0.845, 22.825], [0.428, 3.565, 23.011], [5.672, 8.486, 24.84], [2.179, 4.679, 23.3], [9.176, 6.042, 24.78], [5.678, 3.239, 24.826], [3.912, 7.481, 12.281], [3.702, 7.373, 19.158], [0.85, 2.62, 15.895], [3.298, 10.386, 14.014], [6.363, 6.397, 14.933], [3.947, 5.044, 15.961], [3.931, 4.584, 19.3], [7.334, 7.751, 18.868], [5.978, 1.172, 11.722], [10.324, 0.936, 16.387], [5.705, 8.916, 19.504], [6.563, 9.559, 14.193], [2.37, 8.694, 17.582], [1.103, 9.857, 16.491], [9.464, 5.014, 14.766], [8.406, 10.396, 16.732], [7.567, 4.054, 14.533], [5.68, 5.116, 17.305], [7.236, 8.754, 15.983], [2.109, 3.588, 19.41], [6.194, 2.343, 15.051], [3.549, 1.38, 11.106], [10.396, 4.342, 16.57], [0.483, 7.545, 19.067], [5.764, 4.881, 21.043], [7.748, 10.367, 18.858], [1.862, 3.199, 11.952], [8.75, 6.28, 16.741], [1.274, 7.218, 12.776], [7.593, 2.585, 18.948]]}, "structure_after_r2SCAN": {"cell_angstrom": [10.5, 10.5, 30.0], "elements": "O O Si O O O O O O Si Si O Si Si Si O O O Si O O O Si O O O Si Si O O Si O O O Si O Si O O Si O O O O O Si O Si O Si Si O O Si Si Si O O O O O Si O O O O Si Si O O O O Hf O O Hf Hf O O Hf O O O Hf O O O O O O O O O Hf O O O Hf Hf O O Hf O Hf O O Hf O Hf O Hf O O O Hf O Hf Hf O O O O O Hf Hf O Hf Hf Hf Hf O O O O O O Hf O O O O Hf O O In O In In O In O O In O In In O In In In O O O In In O O O O O O O O O", "tags": "011110111000001011111011111000010110111000100010011000110110111011010101211221211111222112112222112221111222212121111222221121121111112211222222111111111111111111111111111111", "positions_angstrom": [[4.499, 5.243, 7.984], [2.224, 2.713, 9.296], [4.049, 7.353, 17.383], [7.839, 0.749, 15.065], [6.23, 5.466, 12.488], [5.368, 9.921, 7.814], [0.303, 3.292, 14.017], [9.163, 10.473, 10.291], [1.993, 1.43, 13.904], [0.792, 3.009, 8.634], [7.914, 2.068, 6.36], [8.447, 5.785, 8.493], [2.76, 0.124, 5.62], [0.438, 2.083, 5.85], [8.717, 6.397, 9.982], [2.792, 8.955, 5.206], [1.118, 6.484, 15.199], [8.008, 7.907, 10.199], [1.004, 2.314, 12.942], [10.216, 6.699, 10.588], [9.542, 8.674, 12.187], [0.823, 3.657, 5.465], [6.459, 5.08, 14.056], [6.117, 1.012, 9.772], [1.286, 0.335, 10.383], [6.908, 3.023, 11.929], [2.919, 2.95, 10.7], [3.788, 9.513, 8.007], [1.086, 4.467, 7.916], [6.609, 2.054, 5.355], [2.963, 7.455, 6.037], [8.314, 5.177, 10.973], [4.731, 3.863, 5.73], [5.439, 0.996, 13.662], [4.678, 5.316, 9.616], [4.02, 1.155, 5.201], [2.024, 7.293, 14.095], [5.266, 4.052, 14.549], [3.412, 6.591, 13.717], [8.201, 5.135, 7.036], [9.337, 1.757, 5.607], [6.716, 5.608, 6.467], [10.338, 1.484, 12.167], [8.079, 3.522, 7.064], [2.84, 0.066, 7.239], [6.01, 0.874, 8.23], [6.151, 4.702, 9.889], [5.057, 2.26, 5.888], [9.622, 5.495, 6.266], [10.334, 1.052, 10.598], [6.9, 4.495, 11.302], [3.342, 8.028, 7.514], [1.396, 0.926, 5.16], [5.08, 5.308, 6.455], [2.824, 10.507, 10.748], [10.236, 7.184, 12.175], [7.493, 1.018, 7.551], [3.493, 9.669, 9.573], [5.587, 7.83, 17.252], [1.676, 6.366, 6.054], [3.818, 4.245, 10.532], [4.053, 1.654, 17.001], [10.2, 2.447, 9.719], [4.261, 6.503, 5.656], [4.468, 6.77, 10.291], [7.25, 9.877, 11.996], [0.707, 5.04, 6.403], [8.467, 9.225, 11.105], [0.707, 1.94, 7.432], [9.41, 6.283, 13.202], [5.08, 1.998, 7.5], [5.079, 8.799, 13.622], [9.78, 4.411, 23.129], [3.389, 6.108, 16.621], [9.735, 1.971, 20.817], [4.529, 1.824, 24.234], [8.029, 1.825, 24.236], [6.144, 1.942, 20.191], [6.278, 5.773, 24.609], [2.705, 8.611, 19.558], [9.9, 4.656, 21.021], [5.561, 2.25, 16.772], [3.852, 1.479, 18.583], [9.832, 8.678, 19.224], [1.025, 8.547, 22.853], [9.782, 2.968, 24.658], [4.528, 8.546, 22.85], [8.269, 4.803, 19.111], [6.447, 10.02, 20.974], [4.533, 5.825, 22.651], [2.674, 7.225, 20.99], [2.163, 8.842, 14.67], [8.023, 8.545, 22.851], [9.773, 9.659, 23.136], [8.027, 5.826, 22.651], [9.774, 0.525, 24.609], [2.725, 4.694, 20.962], [1.037, 6.039, 20.584], [6.276, 9.663, 23.139], [8.033, 3.296, 22.843], [2.778, 2.966, 24.652], [1.043, 0.854, 20.558], [3.482, 0.458, 16.081], [6.58, 3.643, 18.979], [9.752, 7.217, 20.687], [1.029, 5.827, 22.649], [6.281, 4.413, 23.128], [6.278, 0.528, 24.615], [1.026, 7.07, 24.239], [3.087, 3.001, 16.679], [4.527, 7.071, 24.239], [3.117, 9.597, 12.035], [9.773, 8.214, 24.663], [6.17, 7.094, 20.565], [9.842, 3.398, 19.386], [10.241, 8.703, 17.152], [8.006, 6.157, 20.546], [1.027, 1.823, 24.233], [2.777, 5.771, 24.605], [4.531, 3.295, 22.841], [2.777, 0.524, 24.606], [1.025, 0.576, 22.65], [0.941, 2.195, 18.946], [8.01, 0.865, 20.409], [8.024, 7.07, 24.24], [0.975, 4.82, 18.88], [0.638, 6.076, 17.113], [2.777, 9.658, 23.134], [7.38, 6.841, 16.681], [4.509, 5.816, 20.532], [4.498, 9.592, 19.342], [9.705, 9.938, 20.898], [2.708, 9.968, 21.065], [1.102, 9.9, 19.107], [4.535, 0.576, 22.652], [2.777, 8.214, 24.662], [4.49, 0.764, 20.506], [2.808, 1.923, 20.852], [8.024, 0.576, 22.652], [1.029, 3.296, 22.839], [6.274, 8.217, 24.668], [2.781, 4.41, 23.128], [9.777, 5.773, 24.607], [6.28, 2.97, 24.654], [4.32, 7.534, 12.153], [3.969, 6.947, 18.957], [1.206, 2.488, 15.798], [3.57, 10.359, 13.958], [6.534, 6.404, 14.931], [4.611, 4.534, 16.445], [4.533, 4.297, 19.005], [8.039, 7.48, 18.738], [6.012, 1.2, 11.687], [10.735, 0.772, 16.314], [6.347, 8.722, 19.243], [6.885, 9.561, 14.113], [2.956, 8.545, 17.416], [1.516, 9.673, 16.481], [9.721, 4.959, 14.666], [8.862, 10.278, 16.586], [7.772, 4.119, 14.424], [6.441, 4.993, 17.333], [7.755, 8.658, 15.781], [2.694, 3.313, 19.255], [6.595, 2.345, 14.847], [3.63, 1.474, 11.055], [10.759, 4.178, 16.508], [1.006, 7.305, 18.878], [6.335, 4.627, 20.866], [8.205, 10.104, 18.72], [1.855, 3.2, 11.884], [9.247, 6.157, 16.505], [1.26, 7.348, 12.653], [8.198, 2.319, 18.789]]}, "run_times": ["melt and quench of 2 cells with the learned potential PET-MAD, 64 runs (174 atoms): 3,226 to 5,689 s each on 4 vCPUs (AMD EPYC, Intel Xeon).", "r²SCAN relaxation, 127 runs (174 atoms): 132 to 1,174 s each on 16 vCPUs (AMD EPYC, Intel Xeon).", "HSE06 single point, 4 runs (174 atoms): 539 to 1,012 s each on 16 vCPUs (AMD EPYC, Intel Xeon)."]}